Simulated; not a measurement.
{"formula": "Zr5Fe4Zn", "space_group": "P4/mmm", "property": "magnetocrystalline anisotropy and orbital moments", "method": {"name": "r²SCAN with spin–orbit coupling, in the projected form, by second variation, summed by tetrahedra", "program": "dft", "known_error": "On 20 ferromagnetic metals in our tests, given their measured structures and orders, it had the measured easy direction for 16 and the anisotropy constant within a factor of two for 10, but another order can reverse its sign. r²SCAN has no unique form for spins that can tilt. On 60 random magnets with small cells, in the DFT code but with smearing, older PAW data and coarser k-meshes, the spin–orbit part in its multicollinear form, which we trust less, differed from the projected form's by a median of 21%, and had the other sign for 6. In the projected form, second variation came within 10% of self-consistent runs for 56 of the 58 of those that had both."}, "notes": ["The anisotropy is for 0 K, and includes the dipolar energy. We haven't tested the orbital moments against measurements.", "The remaining notes are on the crystal's structure and ground state.", "r²SCAN puts the magnetic metals Cr, Fe and Co too low in energy beside many of their compounds, so one that has been made can seem unstable, most of all where that element is among its competing phases.", "r²SCAN can give a metal moments that are too large, or that the real one lacks, and can choose the wrong order."], "values": {"anisotropy_constant_MJ_per_m3": 0.22, "anisotropy_energy_meV_per_magnetic_atom": 0.057, "easy_axis": "c", "direction_is_clear_of_the_k_point_error": true, "orbital_moments_μB": {"spins along c": {"Zr3": -0.014, "Fe1": 0.026, "Fe2": 0.032}, "spins along a": {"Zr3": -0.012, "Fe1": 0.025, "Fe2": 0.028}}}, "structure": {"cell": {"a": 3.229, "c": 16.031}, "sites": [["Zr", "1a", 0, 0, 0], ["Zr", "2g", 0, 0, 0.1953], ["Zr", "2g", 0, 0, 0.3901], ["Fe", "2h", 0.5, 0.5, 0.0981], ["Fe", "2h", 0.5, 0.5, 0.296], ["Zn", "1d", 0.5, 0.5, 0.5]], "relaxed_in": "r²SCAN", "starting_structure": "a calculated one from the Alexandria database"}, "ground_state": {"method": "r²SCAN", "program": "dft", "energy_above_hull_meV_per_atom": 95, "magnetic_order": "antiferromagnetic"}, "notes_on_the_results": {"notes": ["In the calculated order, spins are opposed in all of the Fe1–Fe1 pairs at 3.15 Å and in all of the Fe1–Fe2 pairs at 3.17 Å. An element's sites are numbered as they come in the structure. The real crystal's pattern can be another.", "Spin–orbit coupling is added to the collinear state by second variation. In r²SCAN the spin moments within atomic spheres are Zr3 ±0.28, Fe1 ±1.54, Fe2 ±1.65 μB.", "The easy axis is c. Spins at right angles to it, along a, cost 0.057 meV per magnetic atom more, so K = 0.220 MJ/m³, to within about 0.053 from the k-points and how they are summed.", "In meV per magnetic atom, the energy along a less that along c is made of +0.068 from spin–orbit coupling in second variation with smearing, +0.004 from removing the smearing and −0.015 from the dipolar fields between the atoms (without a sample's shape). Half the change in each element's spin–orbit energy is Zr +0.077, Fe −0.003, Zn −0.003. That splits what two elements cause together equally between them, and would add up to the first part if second order were exact.", "Orbital moments are means over a site's atoms, projected on orthogonalised (Löwdin) atomic orbitals, in second variation, and positive where parallel to the atom's spin.", "The dipolar part is summed over the spin density of the run without spin–orbit coupling. It leaves out each atom's field on itself, taking an atom to be all the points that lie nearest to it. With touching spheres as the atoms, it would be −0.013 meV per magnetic atom, in place of −0.015.", "In its projected form, r²SCAN sees the spin density only along the direction that is being tested, so a tilt of the spins away from that direction has no exchange field.", "The finest k-mesh has 2,304 points. The directions' energies are summed on it by tetrahedra, which have no smearing but converge more slowly with the k-mesh. The density, the spin and orbital moments and the elements' shares have a Gaussian smearing of 0.1 eV. The PAW data and the cutoff, of 561 eV, are the defaults of the DFT code."]}, "run_times": {"this_property": ["r²SCAN single point (10 atoms, 288 k-points, spin-polarised): 66 s on 4 vCPUs (Intel Xeon).", "NumPy and SciPy, dipolar sum over the spin density: 9 s on 4 vCPUs (Intel Xeon).", "r²SCAN single point with force-theorem magnetic anisotropy, continued from the converged state (10 atoms, 288 k-points, 2,304-point k-mesh for the non-self-consistent bands, spin-polarised): 8.2 min on 4 vCPUs (Intel Xeon).", "Together these used 38 vCPU-minutes."]}}